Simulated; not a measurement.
{"formula": "ZrGeO4", "space_group": "I4_1/a", "property": "the elastic constants, and the bulk, shear and Young's moduli, in a hybrid", "method": {"name": "small strains in a hybrid, starting from the crystal as relaxed in B3LYP", "program": "dft", "run_in": "B3LYP", "as_run": ["The DFT code strained the relaxed crystal in B3LYP. Its stresses are corrected for a coarse k-mesh by runs of r²SCAN."], "in_general": "The crystal is strained slightly along each independent direction, in the hybrid that relaxed it and its own magnetic order. Each cell's atoms are relaxed on a coarse k-mesh, and r²SCAN's change of stress on a fine one corrects for that, except in a magnetic or correlated insulator, or where a strain nearly closes r²SCAN's gap. The moduli are Hill's means at 0 K. The DFT code relaxes the crystal and each strained cell's atoms, and gives the stresses. Our own scripts combine them and fit the constants."}, "notes": ["The DFT code strained the relaxed crystal in B3LYP. Its stresses are corrected for a coarse k-mesh by runs of r²SCAN."], "structure": {"origin_choice": 2, "cell": {"a": 4.9, "c": 10.688}, "sites": [["Zr", "4a", 0, 0.25, 0.125], ["Ge", "4b", 0, 0.25, 0.625], ["O", "16f", 0.1715, 0.0174, 0.2945]], "relaxed_in": "B3LYP", "starting_structure": "a measured one from the Crystallography Open Database"}, "values": {"bulk_modulus_in_GPa": 215, "shear_modulus_in_GPa": 96, "Young's_modulus_in_GPa": 250}, "notes_on_the_results": {"notes": ["Elastic constants in GPa (atoms relaxed under strains of about 1%, x along a and y in the plane of a and b): C₁₁ = 408, C₁₂ = 171, C₁₃ = 132, C₃₃ = 290, C₄₄ = 75.9, C₆₆ = 115, C₁₆ = 17.5.", "A polycrystal, by Hill's mean: bulk modulus 215 GPa, shear modulus 95.6 GPa, Young's modulus 250 GPa, Poisson's ratio 0.31.", "Held at the hybrid's lattice and not its own, and with its atoms relaxed, r²SCAN gives a bulk modulus of 207 GPa and a shear modulus of 91.7 GPa."]}, "run_times": {"this_calculation": ["r²SCAN relaxation in a fixed cell for the elastic constants (12 atoms, 144 k-points, 3 steps): 27 s on 4 vCPUs (Intel Xeon).", "r²SCAN relaxation in a fixed cell for the elastic constants, 4 runs (12 atoms, 144 k-points): from 9 s to 17 s (both of those: 4 steps) on 16 vCPUs, summing to 46 s.", "B3LYP relaxation in a fixed cell for the elastic constants, 4 runs (12 atoms, 32 k-points): from 13 s (2 steps) to 30 s (4 steps) on 16 vCPUs, summing to 79 s.", "r²SCAN single point for the elastic constants, 8 runs (12 atoms): from 8 s (32 k-points) to 19 s (144 k-points) on 4 vCPUs (Intel Xeon), summing to 1.7 min.", "Together these used 42 vCPU-minutes."]}}